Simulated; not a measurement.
{"formula": "SrNi6Ga4", "space_group": "P-6m2", "property": "Bader charges", "method": {"name": "r²SCAN, with Bader's analysis of the density", "program": "our DFT code", "known_error": "In our tests on over 100 crystals, our DFT code's and VASP's mean charges of an element differed by 0.01 e in the median, and by about 0.3 e at most, in perchlorates, where our DFT code's match a calculation with all the electrons."}, "notes": ["Sites are numbered by element in the order of the structure's list, and are given only where an element's atoms differ by 0.05 e or more.", "A Bader charge is not an oxidation state: in a salt it's usually smaller, and in an alloy it also counts how the atoms share the space.", "Our own script averages the atoms' charges, and gives any maximum of the density on a bond between two like atoms of a non-metal or metalloid to those atoms.", "Electrons between the atoms, as in an electride, count as an atom's unless the density has a maximum there."], "structure": {"cell": {"a": 6.826, "c": 3.827}, "sites": [["Sr", "1a", 0, 0, 0], ["Ni", "3j", 0.5343, 0.4657, 0], ["Ni", "3k", 0.2101, 0.7899, 0.5], ["Ga", "1c", "1/3", "2/3", 0], ["Ga", "3k", 0.7982, 0.2018, 0.5]], "relaxed_in": "r²SCAN", "starting_structure": "a calculated one from the Alexandria database"}, "values": {"mean_charges_e": {"Sr": 1.32, "Ni": -0.27, "Ga": 0.07}, "charges_of_unlike_sites_e": {"Ga1": 0.21, "Ga2": 0.02}, "mean_basin_volumes_Å3": {"Sr": 16.5, "Ni": 13.6, "Ga": 14.0}}, "ground_state": {"method": "r²SCAN", "program": "our DFT code", "energy_above_hull_meV_per_atom": 73, "magnetic_order": "none"}, "run_times": {"this_property": ["Our DFT code, r²SCAN single point with Bader charges (11 atoms, 832 k-points): 48 s on 4 vCPUs (AMD EPYC)."]}}